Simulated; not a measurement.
{"formula": "Ca4LaAg5", "space_group": "P4/mmm", "property": "electric field gradients and quadrupole couplings", "method": {"name": "r²SCAN", "program": "dft", "known_error": "In our tests on 74 crystals, 83 quadrupole couplings of various elements lay typically 10% from the measured ones, and within 25% four times in five, though small ones can be far off."}, "notes": ["The gradients are for atoms at rest. Vzz is the tensor's principal value of largest size. A coupling is the size of eQVzz/h, for the isotope's tabulated quadrupole moment Q (Stone, IAEA, INDC(NDS)-0833, 2021). A site's number counts its element's sites in the structure's order."], "caution": "Some of these results are doubtful; see the notes after them.", "values": {"sites": {"Ca1": {"Vzz_1e21_V_per_m2": -0.04}, "Ca2": {"Vzz_1e21_V_per_m2": null}, "La": {"Vzz_1e21_V_per_m2": -6.8, "asymmetry": 0.0, "Vzz_axis": "along c", "isotope": "139La", "quadrupole_coupling_size_MHz": 33.9, "highest_NQR_line_MHz": 7.25}, "Ag1": {"Vzz_1e21_V_per_m2": null}, "Ag2": {"Vzz_1e21_V_per_m2": -0.64, "asymmetry": 0.0}, "Ag3": {"Vzz_1e21_V_per_m2": null}}}, "structure": {"cell": {"a": 3.69, "c": 18.767}, "sites": [["Ca", "2g", 0, 0, 0.2048], ["Ca", "2g", 0, 0, 0.4021], ["La", "1a", 0, 0, 0], ["Ag", "1d", 0.5, 0.5, 0.5], ["Ag", "2h", 0.5, 0.5, 0.1054], ["Ag", "2h", 0.5, 0.5, 0.3041]], "relaxed_in": "r²SCAN", "starting_structure": "a calculated one from the Alexandria database"}, "ground_state": {"method": "r²SCAN", "program": "dft", "energy_above_hull_meV_per_atom": 30, "magnetic_order": "none"}, "notes_on_the_results": {"notes": ["In 10²¹ V/m², Vzz comes out as +0.02 (asymmetry 0.00) at Ca2, +0.21 (asymmetry 0.00) at Ag1 and +0.28 (asymmetry 0.00) at Ag3. That isn't given as a value, since it changes much with the k-points.", "At Ca1 and Ag2, a coarser mesh of k-points may change the gradient by up to a quarter, or by 0.04 × 10²¹ V/m² where it is small.", "At Ca1 the asymmetry comes out as 0.00, and 43Ca's coupling and highest NQR line as 0.035 and 0.007 MHz. Only Vzz is given as a value, and it shows only that the gradient is near zero, since in a metal so small a one may be mostly the k-mesh's noise."]}, "run_times": {"this_property": ["r²SCAN single point with electric field gradients, 2 runs (10 atoms): 12 s (864 k-points) and 15 s (1,452 k-points) on 16 vCPUs (AMD EPYC)."]}}